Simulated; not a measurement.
{"formula": "PdAu2", "space_group": "R-3m", "property": "optical response and colour of a metal", "method": {"name": "r²SCAN", "program": "dft", "known_error": "In our tests on 21 metals, its reflectance near 633 nm missed the measured one by 4 percentage points in the median, but by 19 to 28 in copper, TiN and AuAl₂, and in an earlier test by 38 in VN."}, "notes": ["The spectrum is that of independent particles, without local fields or spin–orbit coupling. The free electrons' damping isn't calculated, but taken as 0.1 eV. The transitions between bands are smeared by 0.1 eV, and their lifetimes, which would smooth peaks and dips, are left out.", "A reflectance is a flat surface's at normal incidence, and the colour is that of its mirror reflection in daylight. They and ε are means over polarisations. The film is free-standing and has that mean ε, and the sunlight is AM1.5G. The sphere is far smaller than the wavelength, and a value for a range is a mean over photon energy.", "r²SCAN puts the filled d bands of Au too high, so any transitions from them begin too low, in a true metal by some tenths of an eV.", "The lowest plasmon is taken as the first energy at which ε₁ rises through zero with an ε₂ under 2, or under 5 if that zero is sharp."], "values": {"unscreened_plasma_energy_of_free_electrons_eV": 6.61, "polarisation_of_plasmon_and_onset": "none, as they are those of the mean ε", "lowest_plasmon_eV": null, "interband_onset_eV": null, "reflectance_percent": {"450 nm": 53, "550 nm": 61, "633 nm": 65, "650 nm": 66}, "permittivity_at_633_nm": {"ε1": -10, "ε2": 15}, "interband_ε2": {"0.5 eV": 28, "0.75 eV": 31, "1 eV": 37, "1.25 eV": 29, "1.5 eV": 21, "2 eV": 14, "3 eV": 9.6, "5 eV": 4.6}, "plasmonic_quality_−ε1/ε2_at_633_nm": 0.67, "colour_CIELAB": {"L*": 83, "a*": 1, "b*": 7, "C*": 7}, "sunlight_absorbed_by_an_opaque_piece_percent": 31, "daylight_through_a_10_nm_film_percent": 30, "width_of_hyperbolic_range_eV": 0.0, "absorption_of_a_small_sphere_in_water_um2_per_um3": {"400 to 700 nm": 22, "700 to 1350 nm": 4.1}, "mean_interband_ε2_from_800_to_2500_nm": 30}, "structure": {"cell": {"a": 2.87, "c": 42.017}, "sites": [["Pd", "3a", 0, 0, 0], ["Pd", "3b", 0, 0, 0.5], ["Au", "6c", 0, 0, 0.1124], ["Au", "6c", 0, 0, 0.2788]], "relaxed_in": "r²SCAN", "starting_structure": "a calculated one from the Alexandria database"}, "ground_state": {"method": "r²SCAN", "program": "dft", "energy_above_hull_meV_per_atom": 48, "magnetic_order": "none"}, "notes_on_the_results": {"notes": ["The mean ε₁ first rises through zero at 5.35 eV, but with an ε₂ of 4.3 that is too damped to count as a plasmon. With such a loss a zero counts only if its width is under a fifth of its energy, and this one's width is more than that energy. The mean ε has no plasmon up to 24 eV.", "Up to 8 eV, the mean ε₂ of the transitions between bands has a local peak of 37 at 1.0 eV. It is already over 1 at 0.3 eV, the lowest energy that is looked at, so no onset is given.", "At 633 nm, depending on the polarisation, it reflects 63% across c and 70% along c, a contrast of 7 points.", "The absorption of a small sphere of it in water has no strong, clear peak between 0.5 and 5 eV, but rises to 81 μm² per μm³ by 5 eV. The sphere's plasmon needs ε₁ near −3.5 and a small ε₂.", "The remaining notes are on the crystal's structure and ground state.", "Another structure of this formula, one from Alexandria in space group C2/m, lies 42 meV per atom below the crystal."]}, "run_times": {"this_property": ["r²SCAN single point with independent-particle optics (6 atoms, 625 k-points, 101 bands, k·p interpolation between the k-points): 77 s on 4 vCPUs (AMD EPYC)."]}}